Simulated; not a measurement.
{"formula": "Cu2HgGeS4", "space_group": "I-42m", "property": "point defect", "of": {"defect": "interstitial H"}, "method": {"name": "r²SCAN supercell at one k-point, searched from several starting structures in PBEsol, corrected for its size, and set against HSE06's band edges", "program": "VASP 6.6.1, with our DFT code for the band edges and the permittivity, and pydefect 0.10.1 for the correction", "known_error": "Hydrogen's levels were 0.07 eV from measured ones on average in eight semiconductors; formation energies were 0.5 eV off for Schottky and Frenkel pairs, nearly all in halides, and a like calculation of neutral oxygen vacancies was 0.8 eV off."}, "notes": ["H₂ is taken as no richer than at 1000 K and 1 bar, and all else is at 0 K. Steam and hydrogen's other gaseous compounds are counted only as solids at 0 K, so in a crystal that hydrogen reduces easily the true formation energy is higher.", "Only its likeliest places were calculated, so a lower one may have been missed. Only the nearest neighbours are listed, so longer bonds may be left out.", "The remaining notes are on the crystal's structure and ground state.", "The ground state's two gaps alone don't show whether spin–orbit coupling has inverted the bands.", "r²SCAN puts Cu's and Ag's filled d levels too high, so such a compound's gap is typically 0.6 to 1.1 eV too narrow, and can close."], "caution": "Some of these results are doubtful; see the notes after them.", "values": {"host_band_gap_eV": 1.08, "stable_charges": [1, 0], "transition_levels": [{"charges": "+1/0", "above_valence_band_eV": 1.08, "below_conduction_band_eV": 0.01, "kind": "shallow donor"}], "formation_energy_with_fermi_level_at_valence_band_top_eV": {"+1": 0.8, "0": 1.88, "-1": 3.1}, "formation_energy_with_fermi_level_in_mid_gap_eV": 1.35, "growth_for_these_energies": {"favours_the_defect": "most", "chemical_potentials_from_elements_at_0_K_eV": {"H": -0.71}, "in_equilibrium_with": ["H₂ gas at 1000 K and 1 bar"]}}, "structure": {"cell": {"a": 5.507, "c": 10.492}, "sites": [["Cu", "4d", 0, 0.5, 0.25], ["Hg", "2a", 0, 0, 0], ["Ge", "2b", 0, 0, 0.5], ["S", "8i", 0.2251, 0.2251, 0.365]], "relaxed_in": "r²SCAN", "starting_structure": "a measured one from the Crystallography Open Database"}, "ground_state": {"method": "r²SCAN", "program": "our DFT code", "energy_above_hull_meV_per_atom": 0, "magnetic_order": "none"}, "notes_on_the_results": {"notes": ["Charges from +1 to −1 were calculated, in a supercell of 48 atoms whose images lie 10.2 Å apart. There, at one mean-value k-point, away from Γ, VASP relaxed eleven defect structures with PBEsol, and then, with r²SCAN, the best at each charge that the defect held. A relaxation stops, often at its first step in the second functional, once it is predicted to gain under 4 meV more in the first or 8 meV in the second, and that gain is counted. One that runs out of steps may have up to 50 meV left. The size correction (after Kumagai and Oba) uses a static permittivity of 12.3 to 15.0 by axis, from our DFT code's perturbation theory with r²SCAN. That functional gives this crystal a direct gap of only 0.31 eV, so the permittivity is a rough one, from a coarse k-mesh that avoids the points of high symmetry.", "Aligned by the mean electrostatic potential, HSE06's valence-band top lies 0.62 eV below r²SCAN's, and its conduction-band bottom 0.14 eV above r²SCAN's, whose gap is 0.33 eV with the supercell's settings. These values leave out spin–orbit coupling, which narrows the ground state's gap by 0.03 eV. Unless it is said below, a deep level stays put while those edges move, so its depth changes by that edge's shift.", "The level (+1/0) is shallow: no deeper state of its electron was found by a search that began in PBEsol, and a hydrogen-like model with a calculated band mass of 0.12 free-electron masses binds it by under 0.01 eV. No negative state was found to be stable in the gap (though the crossing (+1/−1) lies only 0.06 eV inside the conduction band).", "At a charge of +1, it has 1 S at 1.38 Å.", "At a charge of −1 it or the atoms near it can rearrange, but the best such structure that was found misses being stable by 0.13 eV where it comes nearest: it has 1 Ge at 1.58 Å."]}, "run_times": {"this_property": ["Our DFT code, HSE06 single point with band energies (8 atoms, 5×5×5 k-mesh, bands at 2 k-points): 45 s on 16 vCPUs (AMD EPYC).", "Our DFT code, r²SCAN single point with band energies (8 atoms, 147 k-points, bands at 4 k-points): 6 s on 4 vCPUs (AMD EPYC).", "Our DFT code, r²SCAN DFPT permittivity and Born charges with their ground state (8 atoms, 75 k-points): 5.3 min on 4 vCPUs (AMD EPYC).", "Our DFT code, r²SCAN DFPT Γ-point phonons with their ground state (8 atoms, 75 k-points): 6.4 min on 16 vCPUs (AMD EPYC).", "pydefect, finite-size charge corrections, 14 runs: 2 to 3 s each on 4 vCPUs (Intel Xeon), summing to 29 s.", "Its runs, timed or not, include those on the perfect crystal, and any on an element, but not those behind its hull of competing phases."]}}